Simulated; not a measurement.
{"formula": "Y8Ga3Se4S", "space_group": "R-3m", "property": "orbital make-up of the electronic states", "method": {"name": "r²SCAN, with Löwdin's projections of the states", "program": "our DFT code", "known_error": "In our tests on 61 crystals, our DFT code and VASP agreed within 0.05 eV on a centre and 1 point on a share nine times in ten, but another choice of orbitals often changes a share by 10 to 60% of itself, and typically moves a centre by 0.1 eV, or by 0.3 for an early metal's d and 0.7 for a metal's p."}, "notes": ["Our DFT code projects the states on free atoms' orbitals, made orthogonal by Löwdin's method, and our own script averages over energy, so counts and shares are approximate.", "A shell's centre is the mean energy of the middle 80% of its filled states, over all its element's atoms, and its marks are the means around their 10% and 90% points. Its count includes its share of the bonds, so a formally empty shell has one too.", "Energies are from the Fermi level, and states are counted down to −17 eV. A shell may have gaps between its marks, so its centre is a mean and needn't be a level. Weight in a distant band can pull a mark far out, and the centre too.", "Densities of states are of both spins, and are converged to about 5%, except beside narrow peaks and in dips. Those at the Fermi level are averaged over about 0.1 eV, so beside a steep edge they take in its tail.", "The rest of the states lies in shells that aren't named, such as most elements' outer s, or in no orbital, as between the atoms. Most metals' empty p shells aren't projected on, so their neighbours' counts and shares take in part of that weight.", "The d shell of Y is wide enough to take in part of the neighbours' states, so its weight in the filled states and at the Fermi level can be too high.", "These states are calculated without spin–orbit coupling, which would split Se 4p."], "values": {"filled_shells": {"Y 4d": {"electrons_per_atom": 2.0, "centre_eV": -2.77, "lower_mark_eV": null, "upper_mark_eV": -0.5}, "Ga 4s": {"electrons_per_atom": 1.2, "centre_eV": -6.02, "lower_mark_eV": -6.9, "upper_mark_eV": -4.5}, "Ga 4p": {"electrons_per_atom": 2.5, "centre_eV": -1.17, "lower_mark_eV": -3.3, "upper_mark_eV": -0.5}, "Se 4p": {"electrons_per_atom": 4.6, "centre_eV": -4.44, "lower_mark_eV": -5.5, "upper_mark_eV": -3.5}, "S 3p": {"electrons_per_atom": 4.7, "centre_eV": -4.75, "lower_mark_eV": -5.6, "upper_mark_eV": -3.9}}, "states_at_the_fermi_level_per_eV_per_atom": 0.29, "mean_states_per_eV_per_atom_in_ranges_from_the_fermi_level": {"−1.5 to 0 eV": 0.6, "−0.3 to 0 eV": 0.31, "0 to 0.3 eV": 0.27, "0 to 1.5 eV": 0.39}, "shares_at_the_fermi_level_percent": {"Y 4d": 68, "Ga 4p": 25, "Se 4p": 3, "S 3p": 1, "the rest": 3}, "states_at_the_fermi_level_per_eV_per_atom_of_its_element": {"Y 4d": 0.39, "Ga 4s": 0.002, "Ga 4p": 0.39, "Se 4p": 0.038, "S 3p": 0.024}}, "structure": {"cell": {"a": 8.077, "c": 20.762}, "sites": [["Y", "6c", 0, 0, 0.2497], ["Y", "18h", 0.1665, 0.8335, 0.5799], ["Ga", "9d", 0.5, 0, 0.5], ["Se", "3a", 0, 0, 0], ["Se", "9e", 0.5, 0, 0], ["S", "3b", 0, 0, 0.5]], "relaxed_in": "r²SCAN", "starting_structure": "a calculated one from the Alexandria database"}, "ground_state": {"method": "r²SCAN", "program": "our DFT code", "energy_above_hull_meV_per_atom": 46, "magnetic_order": "none"}, "notes_on_the_results": {"notes": ["Part of Y 4d lies far down, among the s bands, which pull its lower mark down to −8.3 eV, so that isn't given as a value.", "Within 1.5 eV of the Fermi level the density of states, per eV and atom and averaged over about 0.1 eV, is highest (1.06) at −1.05 eV. It stays above half of that from −1.48 to −0.58 eV. Within 1.5 eV of the Fermi level it is lowest (0.28) at −0.25 eV."]}, "run_times": {"this_property": ["Our DFT code, r²SCAN single point with density of states (16 atoms, 6×6×6 k-mesh, 10×10×10 k-mesh for the density of states): 42 s on 16 vCPUs (AMD EPYC)."]}}